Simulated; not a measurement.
{"formula": "MnIrSn", "space_group": "F-43m", "property": "relaxed structure and ground state", "method": {"name": "SCAN", "program": "VASP 6.6.1", "in_general": "The crystal is relaxed with density functional theory in VASP, a plane-wave PAW code, using SCAN, a meta-GGA functional, with spin. DFT starts from a learned potential's guess (PET-MAD or PET-OMat) where that lies near the starting structure, and from the starting structure too where the guess goes far. A few collinear magnetic orders are tried wherever a moment survives, and the relaxation keeps the starting symmetry unless such an order lowers it. All this is at 0 K, for perfectly ordered crystals, without zero-point energy, spin–orbit coupling, a Hubbard U or long-range dispersion forces. VASP gives the energies, forces and stresses, and our own optimiser moves the atoms and the cell, with the stress corrected for the finite cutoff."}, "structure": {"cell": {"a": 6.099}, "sites": [["Mn", "4a", 0, 0, 0], ["Ir", "4c", 0.25, 0.25, 0.25], ["Sn", "4b", 0.5, 0.5, 0.5]], "relaxed_in": "SCAN", "starting_structure": "a calculated one from the Open Quantum Materials Database", "before_relaxation": {"space_group": "F-43m", "cell": {"a": 6.149}, "sites": [["Mn", "4a", 0, 0, 0], ["Ir", "4c", 0.25, 0.25, 0.25], ["Sn", "4b", 0.5, 0.5, 0.5]]}}, "values": {"volume_Å3_per_atom": 18.91, "density_g_per_cm3": 10.71, "formation_energy_eV_per_atom": -0.314, "band_gap_eV": 0.0, "magnetic_order": "antiferromagnetic", "net_spin_moment_μB_per_formula_unit": 0.0, "largest_atomic_spin_moment_μB": 3.87}, "notes_on_the_results": {"notes": ["Relaxed MnIrSn: space group F-43m, 3 atoms in the primitive cell, 18.91 Å³ per atom, 10.71 g/cm³", "Neighbours: Mn has 4 Ir at 2.64 Å and 6 Sn at 3.05 Å. Ir has 4 Mn at 2.64 Å and 4 Sn at 2.64 Å. Sn has 4 Ir at 2.64 Å and 6 Mn at 3.05 Å.", "Formation energy: −0.314 eV per atom, from antiferromagnetic δ-Mn (space group Im-3m, not its usual form), fcc Ir (space group Fm-3m) and grey Sn (space group Fd-3m).", "Magnetism: antiferromagnetic, with no net moment. Spins are opposed in half of the Mn–Mn pairs at 4.31 Å and in all at 6.10 Å. The spins form alternating (111) layers, 3.5 Å apart. The moments within atomic spheres, whose radii are about 0.4 of each atom's shortest bond and so grow with it, are Mn ±3.87 μB.", "This is the lowest state found from five collinear starts. On the structure relaxed from parallel spins, rougher runs with fewer k-points give the states these energies in meV per Mn, by the share of Mn–Mn pairs that are opposed: 2/3 at 4.32 Å and none at 6.12 Å, −132; this order (half at 4.32 Å and all at 6.12 Å), −125; 2/3 at 4.32 Å and 1/3 at 6.12 Å, −111; 7/12 at 4.32 Å and half at 6.12 Å, −101; parallel, 0. With each relaxed and with the full k-points, this state lies 128 meV per Mn below parallel spins. The order that is lowest in the list ends 5.0 meV per Mn above this one.", "This order strains the crystal by up to 0.3% and shifts atoms by up to 0.04 Å, which is averaged out in the structure above.", "Band gap (SCAN): none, so it is a metal. The density of states at the Fermi level, averaged over about 0.1 eV, is 0.47 per eV per atom."]}, "run_times": {"this_calculation": ["The learned potential PET-OMat, first guess at the structure, which DFT may not use (3 atoms): 10 s on 4 vCPUs (AMD EPYC).", "VASP, SCAN single point, 8 runs (spin-polarised, light settings): from 1.7 min (3 atoms, 5×5×5 k-mesh) to 64 min (12 atoms, 128 k-points) on 4 vCPUs (AMD EPYC), summing to 1.8 h.", "VASP, SCAN single point, 3 runs (spin-polarised): from 4.4 min (6 atoms, 392 k-points) to 13 min (12 atoms, 128 k-points, light settings) on 16 vCPUs, summing to 29 min.", "The learned potential PET-OMat, finite-difference Hessian to precondition DFT's relaxation, 6 runs: from 6 s (3 atoms) to 11 s (6 atoms) on 4 vCPUs (AMD EPYC), summing to 56 s.", "VASP, SCAN relaxation, 6 runs (spin-polarised): from 3.8 min (3 atoms, 7×7×7 k-mesh, 3 steps) to 36 min (6 atoms, 196 k-points, 6 steps) on 16 vCPUs, summing to 1.8 h.", "VASP, SCAN single point with band energies (6 atoms, 500 k-points, bands at 98 k-points, spin-polarised): 10 min on 16 vCPUs (AMD EPYC).", "Together these used 46 vCPU-hours."]}}